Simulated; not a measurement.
{"formula": "BaScAs", "space_group": "P4/nmm", "property": "Bader charges", "method": {"name": "r²SCAN+rVV10, with Bader's analysis of the density", "program": "our DFT code", "known_error": "In our tests on over 100 crystals, our DFT code's and VASP's mean charges of an element differed by 0.01 e in the median, and by about 0.3 e at most, in perchlorates, where our DFT code's match a calculation with all the electrons."}, "notes": ["A Bader charge is not an oxidation state: in a salt it's usually smaller, and in an alloy it also counts how the atoms share the space.", "Our own script averages the atoms' charges, and gives any maximum of the density on a bond between two like atoms of a non-metal or metalloid to those atoms.", "Electrons between the atoms, as in an electride, count as an atom's unless the density has a maximum there.", "The remaining notes are on the crystal's structure and ground state.", "r²SCAN+rVV10 can give a metal moments that are too large, or that the real one lacks, and can choose the wrong order."], "values": {"mean_charges_e": {"Ba": 0.93, "Sc": 1.24, "As": -2.17}, "mean_basin_volumes_Å3": {"Ba": 44.0, "Sc": 14.2, "As": 41.0}}, "structure": {"origin_choice": 2, "cell": {"a": 4.342, "c": 10.506}, "sites": [["Ba", "2c", 0.25, 0.25, 0.3081], ["Sc", "2a", 0.75, 0.25, 0], ["As", "2c", 0.25, 0.25, 0.8338]], "relaxed_in": "r²SCAN+rVV10", "starting_structure": "a calculated one from the Alexandria database"}, "ground_state": {"method": "r²SCAN+rVV10", "program": "our DFT code", "energy_above_hull_meV_per_atom": 27, "magnetic_order": "ferromagnetic"}, "run_times": {"this_property": ["Our DFT code, r²SCAN+rVV10 single point with Bader charges, 2 runs (6 atoms, 512 k-points, spin-polarised): 55 s to 2.7 min each on 16 vCPUs (AMD EPYC)."]}}